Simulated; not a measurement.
{"formula": "YWN3", "space_group": "Pm", "property": "lattice thermal conductivity", "of": {"temperature_K": 600}, "method": {"name": "the phonons' Boltzmann equation with three-phonon, four-phonon and isotope scattering, and wave-like tunnelling between branches, on forces from r²SCAN", "program": "The DFT code, phono3py 4.13 and FourPhonon 1.3, with our own scripts for the force constants", "known_error": "In our test of r²SCAN near 300 K on 44 crystals that are bonded in three dimensions, it lay typically 13% above single crystals' measured values and 50% above polycrystals', and one in ten was off by a factor of 2."}, "notes": ["The crystal is taken as perfectly ordered, and any mixing of its elements on one kind of site, as in a solid solution, would usually lower the conductivity, and greatly if their masses differ widely.", "The conductivity is a mean over directions, for the perfect lattice as it is at 0 K, whether or not that survives to this temperature.", "The force constants were fitted to the forces in 238 randomly displaced supercells, with Born charges found by perturbation theory with r²SCAN.", "The strongest bonds set the cubic forces' share, which says little of a loosely held atom.", "The carriers' medians are weighted by the heat that each mode carries, and that of the free path needn't be the product of the other two. These medians follow whichever modes still carry the heat, so more scattering can raise them.", "Branches are counted from the lowest at each wavevector.", "The phonons' mesh has 2,805 wavevectors, and a listed mode's share of the heat is that of all its equivalent wavevectors together. The modes nearest Γ also stand for the longer waves that the mesh misses, so their shares, and those of the lowest frequencies, depend on the mesh.", "Tunnelling between branches is in the conductivity, and is left out of the shares of the heat and of the medians.", "Wavevectors q are in the reciprocal axes of the conventional cell.", "The values leave out spin–orbit coupling.", "The remaining notes are on the crystal's structure and ground state.", "The gap in r²SCAN is typically 20 to 30% too narrow, by our tests."], "caution": "Some of these results are doubtful; see the notes after them.", "values": {"conductivity_W_per_m_K": 8.3, "conductivity_by_axis_W_per_m_K": {"a": 7.1, "b": 11, "c": 6.9}, "principal_conductivities_W_per_m_K": [6.2, 7.4, 11], "isotopically_pure_conductivity_W_per_m_K": 8.3, "conductivity_in_100_nm_grains_W_per_m_K": 5.8, "conductivity_by_axis_within_one_100_nm_grain_W_per_m_K": {"a": 5.4, "b": 7.6, "c": 4.6}, "frequency_below_which_heat_is_carried_in_100_nm_grains_cm-1": {"50%": 93, "90%": 404}, "percent_of_heat_by_the_lowest_three_branches_in_100_nm_grains": 79, "lattice_thermal_diffusivity_mm2_per_s": 3.4, "isochoric_heat_capacity_MJ_per_m3_K": 2.47, "heat_carriers": {"median_free_path_nm": 28, "median_speed_km_per_s": 3.2, "median_lifetime_ps": 7.9, "percent_of_heat_capacity_that_carries_half_the_heat": 1.7}, "frequency_below_which_heat_is_carried_cm-1": {"50%": 74, "90%": 205}, "percent_of_heat_by_frequency_cm-1": {"0 to 50": 35, "50 to 100": 33, "100 to 150": 17, "150 to 200": 5, "200 to 250": 2, "250 to 300": 1, "300 to 350": 0, "350 to 400": 1, "400 to 450": 1, "450 to 500": 2, "over 500": 4}, "percent_of_heat_by_branch": {"1": 25, "2": 39, "3": 21, "4": 3, "5": 2, "6": 1, "7 to 15": 9}, "modes_that_carry_the_most_heat": [{"branch": 2, "at": "q = (0, 1/17, 0)", "equivalent_wavevectors": 2, "frequency_cm-1": 21, "speed_km_per_s": 3.9, "lifetime_ps": 180, "percent_of_heat": 2.3}, {"branch": 1, "at": "q = (0, 1/17, 1/11)", "equivalent_wavevectors": 4, "frequency_cm-1": 20, "speed_km_per_s": 3.6, "lifetime_ps": 95, "percent_of_heat": 1.9}, {"branch": 2, "at": "q = (0, 1/17, 1/11)", "equivalent_wavevectors": 4, "frequency_cm-1": 27, "speed_km_per_s": 3.2, "lifetime_ps": 110, "percent_of_heat": 1.8}, {"branch": 2, "at": "q = (1/15, 0, −1/15)", "equivalent_wavevectors": 2, "frequency_cm-1": 22, "speed_km_per_s": 3.7, "lifetime_ps": 130, "percent_of_heat": 1.6}, {"branch": 2, "at": "q = (1/15, 0, 4/165)", "equivalent_wavevectors": 2, "frequency_cm-1": 23, "speed_km_per_s": 3.4, "lifetime_ps": 140, "percent_of_heat": 1.5}, {"branch": 1, "at": "q = (0, 1/17, 0)", "equivalent_wavevectors": 2, "frequency_cm-1": 16, "speed_km_per_s": 3.3, "lifetime_ps": 160, "percent_of_heat": 1.5}, {"branch": 3, "at": "q = (0, 1/17, 0)", "equivalent_wavevectors": 2, "frequency_cm-1": 34, "speed_km_per_s": 6.1, "lifetime_ps": 44, "percent_of_heat": 1.4}, {"branch": 3, "at": "q = (0, 0, 1/11)", "equivalent_wavevectors": 2, "frequency_cm-1": 36, "speed_km_per_s": 6.0, "lifetime_ps": 41, "percent_of_heat": 1.4}], "heat_capacity_weighted_anharmonic_linewidth_percent_of_frequency": 2.7, "cubic_forces_at_classical_thermal_displacements_percent_of_harmonic": 18, "four_phonon_percent_of_heat_carrying_phonons_scattering": 8, "tunnelling_percent_of_conductivity": 3}, "structure": {"cell": {"a": 4.05, "b": 3.618, "c": 5.605, "beta": 111.84}, "sites": [["Y", "1a", 0, 0, 0], ["W", "1b", 0.272, 0.5, 0.6306], ["N", "1a", 0.3996, 0, 0.7932], ["N", "1b", 0.1128, 0.5, 0.2879], ["N", "1b", 0.8561, 0.5, 0.7048]], "relaxed_in": "r²SCAN", "starting_structure": "a calculated one from the Alexandria database"}, "ground_state": {"method": "r²SCAN", "program": "dft", "energy_above_hull_meV_per_atom": 81, "magnetic_order": "none"}, "notes_on_the_results": {"notes": ["The direction of the lowest principal value lies 29° from the normal to a and b.", "The conductivity would be 9% higher without four-phonon scattering, and 3% lower in the relaxation-time approximation.", "Our own correction for the longest sound waves, which phono3py's mesh samples poorly, gives 9% of the conductivity.", "The grains' walls are taken to scatter every phonon. The conductivity in grains includes 0.26 W/(m K) of tunnelling, which was calculated again with the walls' scattering added to the modes' widths. The values by axis within one grain include tunnelling.", "Tunnelling isn't calculated again for the mean values without four-phonon scattering and with one isotope of each element, but is held at 0.25 W/(m K).", "By the fitted force constants, the lowest optical mode at Γ is 164 cm⁻¹, moving the atoms mostly along a, with 63% of its kinetic energy on Y and 31% on W; and the lowest mode of the waves that double the cell, at q = (0, 0, 1/2), is 25 cm⁻¹, moving the atoms mostly along a, with 63% of its kinetic energy on W, 25% on Y and 12% on N. Under 40 cm⁻¹ the fit can be off by tens of cm⁻¹, and can hide a weak instability. A mode can be low because its atoms are heavy, so these shares needn't show which atom is held most loosely.", "A separate calculation of its harmonic spectrum, by frozen waves, found no imaginary mode at its own wavevectors.", "The remaining notes are on the crystal's structure and ground state.", "The crystal lies 81 meV per atom above another structure of this formula, one from our own calculations in space group Pnma."]}, "run_times": {"this_property": ["Drawing of randomly displaced supercells: 1 s on 4 vCPUs (Intel Xeon).", "r²SCAN single point, 238 runs: from 11 s (20 atoms, 20 k-points) to 50 s (30 atoms, 20 k-points) on 4 vCPUs (Intel Xeon), summing to 81 min.", "r²SCAN single point, 4 runs (30 atoms, 36 k-points): 10 to 20 s each on 16 vCPUs, summing to 60 s.", "r²SCAN DFPT permittivity and Born charges with their ground state (5 atoms, 294 k-points, further k-points of its own for the field's response): 28 s on 16 vCPUs (Intel Xeon).", "phono3py and FourPhonon, phonon Boltzmann transport with three-phonon scattering and randomly sampled four-phonon processes, after a fit of force constants to given forces (5 atoms, 2,805 three-phonon q-points): 8.1 min on 16 vCPUs (AMD EPYC).", "Together these used 8.0 vCPU-hours."]}}